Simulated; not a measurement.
{"formula": "TiTa2Fe8Al", "space_group": "P3m1", "property": "magnetic ground state among collinear orders", "method": {"name": "r²SCAN", "program": "dft", "known_error": "On metals of V to Ni other than oxides and halides in our tests, it told rightly whether a magnet has a net moment or is an antiferromagnet in 82 of 96, made strong magnets' net moments 14% too large on average, and gave moments to 13 of 22 that have no magnetic order. Its competing phases and elements may have used any of our builds. Put on one zero, their energies agreed within 0.13 meV per atom in nine of ten, but about one magnetic run in fifty ended in another state."}, "notes": ["The moments are spins alone, and a site's is that within a sphere whose radius is about 0.4 of its atom's shortest bond.", "A label such as Ta1 counts that element's sites, in the structure's order.", "The values with spin–orbit coupling rest on a further run, with no atom moved and the spins started along c. All the others leave it out.", "The polarisation is averaged over about 0.1 eV.", "Moments that are too large can reverse the polarisation's sign, as they do in iron.", "r²SCAN puts the magnetic metals Cr, Fe and Co too low in energy beside many of their compounds, so one that has been made can seem unstable, most of all where that element is among its competing phases.", "In our tests r²SCAN made most magnetic metals' net moments too large, a few by over half. A weak moment can be several times too large, and even a large one may not be real."], "caution": "Some of these results are doubtful; see the notes after them.", "structure": {"cell": {"a": 4.82, "c": 7.826}, "sites": [["Ti", "1a", 0, 0, 0], ["Ta", "1a", 0, 0, 0.3818], ["Ta", "1b", "1/3", "2/3", 0.8737], ["Fe", "1c", "2/3", "1/3", 0.4403], ["Fe", "1c", "2/3", "1/3", 0.9417], ["Fe", "3d", 0.497, 0.503, 0.1899], ["Fe", "3d", 0.835, 0.165, 0.69], ["Al", "1b", "1/3", "2/3", 0.4998]], "relaxed_in": "r²SCAN", "starting_structure": "a calculated one, made by putting other elements into a structure from the Materials Project or the Crystallography Open Database and relaxing it with the learned potential PET-OMat"}, "values": {"magnetic_order": "ferrimagnetic", "kind_of_order_is_decided_in_this_method": true, "net_moment_μB_per_formula_unit": 15.09, "magnetisation_T": 1.12, "site_moments_μB": {"Ti": -0.84, "Ta1": -0.65, "Ta2": -0.62, "Fe1": 2.42, "Fe2": 2.44, "Fe3": 2.37, "Fe4": 2.36, "Al": -0.1}, "spin_polarisation_at_fermi_level_percent": 19, "with_spin_orbit": {"sizes_of_spin_moments_μB": {"Ti": 0.83, "Ta": 0.63, "Fe": 2.37}, "net_spin_moment_μB_per_formula_unit": 15.09}, "without_it_on_the_same_k_points": {"sizes_of_spin_moments_μB": {"Ti": 0.84, "Ta": 0.64, "Fe": 2.38}, "net_spin_moment_μB_per_formula_unit": 15.08}, "list_of_orders": [{"order": "parallel spins on Fe1, Fe2, Fe3 and Fe4 with Ti, Ta1 and Ta2 opposed", "energy_meV_per_magnetic_atom": 0}, {"order": "spins opposed in none of the Fe2–Fe3 pairs at 2.40 Å, all of the Fe1–Fe4 pairs at 2.41 Å, none of the Fe1–Fe3 pairs at 2.42 Å, none of the Fe2–Fe4 pairs at 2.42 Å and all of the Fe4–Ti pairs at 2.79 Å", "energy_meV_per_magnetic_atom": 28}, {"order": "spins opposed in all of the Fe2–Fe3 pairs at 2.40 Å, none of the Fe1–Fe4 pairs at 2.41 Å, none of the Fe1–Fe3 pairs at 2.42 Å, none of the Fe2–Fe4 pairs at 2.42 Å and none of the Fe4–Ti pairs at 2.79 Å (0.2 μB on Ti)", "energy_meV_per_magnetic_atom": 43}]}, "ground_state": {"method": "r²SCAN", "program": "dft", "energy_above_hull_meV_per_atom": 38}, "notes_on_the_results": {"notes": ["By their coarse meshes of k-points, the list's energies can be several meV off.", "This is the lowest state found from 26 collinear starts. The list's distances and energies, per Fe, are from rougher runs with fewer k-points, on the structure relaxed from parallel spins. With the two compared states relaxed and with the full k-points, the best other state whose large spins aren't parallel lies 23 meV per Fe higher. The list leaves out further states, from +48 up."]}}